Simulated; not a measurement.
{"what": "The passage of one Fe atom through graphene with a six-atom hole (one ring) whose 6 rim atoms are replaced by N.", "series": ["Metals through graphene with a six-atom hole (one ring) whose 6 rim atoms are replaced by N (the metal changes)", "Fe through openings in graphene (the opening changes)"], "method": "Plane-wave PAW DFT in our DFT code, with a smooth cutoff about 510 eV, Gaussian smearing of 0.05 eV, a dipole correction and a search for lower electronic states at each minimum and top. Structures, and every value that names no other method, are from r²SCAN+rVV10 on a shifted 2×2 k-mesh, at its own lattice constant. The values of HSE06+rVV10, rev-vdW-DF2, RPBE are single points at those structures, and not their own minima or saddles. HSE06's rVV10 has our DFT code's own fitted damping. RPBE has no dispersion. Each value under energies includes the change that r²SCAN+rVV10 gave on a shifted 4×4 k-mesh. The periodic cell is neutral, with one guest, and the sheet free-standing, with no substrate, metal film or field. Energies are static, with no zero-point or thermal terms, and with collinear spin and no spin–orbit coupling.", "search": "The learned potential PET-MAD-S 1.6 proposed the structures: it dropped the atom on up to ten spots of each face (or of one, where they're alike) and put it at 16 random places in the sheet, all within 3.4 Å of the defect's middle. The minima and tops given here were then relaxed in r²SCAN+rVV10, with every atom free and the cell fixed, the tops by a climbing elastic band. The atom was also dropped into the widest channel in r²SCAN+rVV10 itself. The path is the lowest over all those hops, which may be joined through copies by symmetry. Hops that looked far lower than the highest weren't climbed. No path was tried on which the atom stays behind in place of one of the sheet's, so a lower route may exist.", "lab_check": "The barriers are unchecked, as we found no measured one for a metal's passage through a known opening. Against related measurements, mostly on supported sheets or bulk crystals, r²SCAN+rVV10 missed two of our marks. Taking a top under the free atom's energy plus 0.3 eV as passable, it gave 4 of 5 reported outcomes (3 of them inferred with DFT's help), but not the only one that was blocked, Au at bilayer silica. For K on graphene it gave a binding 46% (0.46 eV) stronger, and a height just over 7% lower, than those on graphite, against marks of 25% and 7%. It met our marks on 6 bond lengths in graphene's holes (1.2% off on average; 4 are EXAFS fits of N-doped carbon powders) and on adatoms' sites and magnetism (5 of 6 right, but not Co's site).", "known_errors": "The search can miss a lower path or minimum. A second one, with other random starts and twice the effort, moved 5 of 58 random cases' barriers by over 0.1 eV: one down by 0.4 eV (53%), and four up by 8 to 14%. Another learned potential led DFT to a barrier over 0.1 eV lower in 2 of 27 (by 4 to 5%), and to such a deeper minimum in 1 of 28 (by 7% of its binding). Cells about twice as large moved 10 barriers by 0.05 eV on average (1.5% of their mean, but 45% of the smallest), and their binding energies by up to 7%, though the cases that depend most on the k-mesh weren't among them. In 4 cases VASP, on the same structures, differed by up to 0.02 eV in the barrier (at most 8%) and up to 0.13 eV in the binding energy (29% of that one).", "definitions": "A minimum counts if the guest has pulled none of the sheet's atoms from its place and lies within 4.2 Å of the defect's axis, or else only where no other was found. A landing is the lowest such one that an atom dropped from that side relaxed into, which can lie within the sheet, or at which the proposed paths stopped at over 0.5 Å from the middle on that side, if the way from there has the same top. A barrier is the path's top over that landing, so it leaves out the energy to get away again afterwards. The binding energy is the free atom's and the empty sheet's, less that of the deepest minimum that counts, which needn't lie on the path. A height is over the sheet's middle plane, as that lies about the atom. The solid metal is bcc Fe.", "empty_sheet": {"cell": "C60N6", "unstrained_lattice_constant_A": 2.455, "faces_are_alike": true, "widest_straight_channel_radius_to_the_nuclei_A": 2.84, "buckling_A": 0.01, "cell_moment_muB": {"r²SCAN+rVV10": 0.0, "HSE06+rVV10": 0.0, "rev-vdW-DF2": 0.0, "RPBE": 0.0}, "work_function_of_the_upper_face_eV": 4.77, "about": "This is the lowest form that was found from starts near the plain cut. One whose atoms have hopped to other sites could be lower.", "largest_move_as_the_opening_relaxed_A": 0.07}, "free_atom_moment_muB": {"r²SCAN+rVV10": 4.0, "HSE06+rVV10": 4.0, "rev-vdW-DF2": 4.0, "RPBE": 4.0}, "outcome": "From above the atom relaxes as far as it does from below, so no barrier was found on the way in. What holds it back is the depth of its minimum. In r²SCAN+rVV10 the opening holds the atom 3.8 eV more tightly than the perfect sheet does, so getting away costs more than passing.", "energies": {"barrier_from_above_eV": {"r²SCAN+rVV10": 0.0}, "binding_energy_eV": {"r²SCAN+rVV10": 4.46, "HSE06+rVV10": 4.01, "rev-vdW-DF2": 4.36, "RPBE": 3.75}, "deepest_minimum_over_the_solid_metal_eV": {"r²SCAN+rVV10": 0.43}, "deepest_minimum_over_an_adatom_on_the_perfect_sheet_eV": {"r²SCAN+rVV10": -3.79, "HSE06+rVV10": -3.87, "rev-vdW-DF2": -3.82, "RPBE": -3.77}}, "agreement": {"binding_energy": "The 4 functionals span 0.71 eV (16% of r²SCAN+rVV10's value), and agree on the sign."}, "landing_from_above": {"height_A": 0.0, "nearest_neighbours_A": {"N": [2.06, 2.07]}, "guest_hirshfeld_moment_muB": 3.46, "guest_bader_charge_e": 1.18, "largest_move_of_a_sheet_atom_A": 0.05, "cell_moment_muB": {"r²SCAN+rVV10": 3.03, "HSE06+rVV10": 3.0, "rev-vdW-DF2": 4.0, "RPBE": 3.06}, "about_the_moments": "On the finer k-mesh r²SCAN+rVV10 gives the cell 3.58 μB, so these moments, and the splitting of any levels, come partly from the coarser one.", "work_function_of_the_upper_face_eV": 4.02}, "structures": {"about": "Cartesian positions in Å, from r²SCAN+rVV10, of the guest and of 24 of the sheet's atoms about its way.", "cell": [[14.728, 0.0, 0.0], [-7.364, 12.755, 0.0], [0.0, 0.0, 14.0]], "empty": ["C -1.16 3.50 0.00", "N 0.00 2.84 0.00", "C -1.22 4.94 0.00", "C 2.45 -2.76 0.00", "N 2.46 -1.42 0.00", "N 2.46 1.42 -0.01", "C 3.62 0.74 -0.01", "C 1.16 3.50 -0.01", "C 2.45 2.76 -0.01", "C 3.62 -0.74 -0.01", "C -3.67 -3.53 0.00", "C -4.89 -1.41 0.00", "C -4.89 1.41 0.00", "C -3.62 0.74 0.01", "C -1.22 -4.94 0.01", "C -2.45 -2.76 0.01", "C -1.16 -3.50 0.01", "C -3.62 -0.74 0.01", "N -2.46 -1.42 0.01", "N -2.46 1.42 0.00", "C -3.66 3.53 0.00", "C -2.45 2.76 0.00", "N 0.00 -2.84 0.00", "C 1.16 -3.50 0.00"], "landing_from_above": ["Fe -0.90 -0.01 0.00", "C -1.17 3.49 0.00", "N 0.00 2.81 0.00", "C -1.22 4.93 0.00", "C 2.45 -2.76 0.00", "N 2.46 -1.41 0.00", "N 2.45 1.41 0.00", "C 3.62 0.74 0.00", "C 1.17 3.49 0.00", "C 2.45 2.76 0.00", "C 3.61 -0.74 0.00", "C -3.65 -3.51 0.00", "C -4.89 -1.41 0.00", "C -4.90 1.41 0.00", "C -3.65 0.72 0.00", "C -1.22 -4.93 0.00", "C -2.43 -2.76 -0.01", "C -1.18 -3.49 0.00", "C -3.65 -0.72 0.00", "N -2.44 -1.38 0.00", "N -2.44 1.38 0.00", "C -3.65 3.51 0.00", "C -2.43 2.76 0.00", "N -0.01 -2.81 0.00", "C 1.17 -3.48 0.00"]}, "run_times": ["relaxation with r²SCAN+rVV10 in our DFT code (2 atoms): 4 s on 8 vCPUs (AMD EPYC).", "starting structures, relaxed by the learned potential PET-MAD-S 1.6 (66 atoms): 56 s on 4 vCPUs (AMD EPYC).", "r²SCAN+rVV10 relaxations in our DFT code, with searches for lower electronic states, 8 runs (66 to 67 atoms): 69 to 1,645 s each on 16 vCPUs (AMD EPYC).", "a search for resting places and paths, by the learned potential PET-MAD-S 1.6 (67 atoms): 97 s on 8 vCPUs (Intel Xeon).", "single points in our DFT code, with searches for lower electronic states, by r²SCAN+rVV10, rev-vdW-DF2, RPBE, 3 runs (1 to 67 atoms): 186 to 1,253 s each on 16 vCPUs (AMD EPYC, Intel Xeon).", "HSE06+rVV10 single point in our DFT code, started from r²SCAN+rVV10's, with searches for lower electronic states, 3 runs (1 to 67 atoms): 28 to 54 s each on one H200.", "r²SCAN+rVV10 relaxation of the solid metal in our DFT code (1 atoms): 9 s on 8 vCPUs (AMD EPYC)."]}